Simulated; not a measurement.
{"subject": "A step of wet etching: the Ga–O bond of GaF₂(H₂O)–OGa(OH)₂(H₂O), attacked in water by HF, with 3 further water molecules", "context": "The cluster is a free molecule that stands for one site of Ga₂O₃, with no lattice to hold it. A metal starts with at most four neighbours here, fewer than it has in many solids, and so may react far more easily than its film. Its levels include its uptake of water, which is taken to be fast, so they aren't like for like with a nonmetal's. It can take up only the case's own few waters, which it shares with any second metal, so it may still have too few. The etchant is met in dilute HF. Clusters and etchants are crossed systematically, so this needn't be a workable etch, and one step's rate isn't a film's etch rate.", "cluster_smiles": "[OH][Ga]([OH])(<-[OH2])[O:2][Ga:1](<-[OH2])([F])[F]", "etchant_smiles": "[FH:3]", "numbered_atoms": "1 is the centre, 2 leaves it, and 3 or an atom like it attacks. Protons on N, O, S and halogens are free to move, so the names are of the starting forms.", "total_charge": 0, "method": {"search": "A learned potential (OrbMol-v2), with a correction for the solvent that we fitted to DFT, searched at random for the complexes, intermediates and saddles, with protons passing directly or by way of the other molecules. It kept only paths on which the named etchant breaks the named bond, though a water may bind the centre too, and which leave the cluster's other bonds whole. So an attack by another of the molecules, on another bond or on a capping group may be faster. It also left out structures with a further bridge to a metal, which can be much lower. Most of that search ran on a quicker network that we taught to copy the potential, which then refined the lowest. A second search tried more of the waters on each metal, and other ways of sharing them and their protons, at the minima and saddles of the likelier paths, and a third did so again at those that then seemed to decide the barrier. DFT converged those that seemed clearly lower, and ωB97M-V chose among them. B3LYP-D4 binds each of a metal's ligands about 10 kJ/mol more weakly than ωB97M-V. That, and its liking for H₃O⁺, were then allowed for in choosing those forms, the paths and the side wells. All structures are closed shells, so no path by way of radicals, or of the solid's own electrons and holes, was searched.", "structures_and_vibrations": "B3LYP-D4 in PySCF, in a C-PCM continuum of water with SMD's radii (but at least 2 Å for metals), then converged the lowest candidates, followed each saddle downhill to both its ends by relaxations in short steps, and gave the vibrations, by differences of its forces. Its basis is def2-SVP on H to F, and def2-TZVP on heavier atoms without the main groups' f functions, with diffuse functions on N, chalcogens and halogens. Every structure, vibration and energy here is from DFT or beyond. ", "energies": "Final energies are single points by PySCF, in the def2-TZVPD basis with density fitting, in SMD's continuum of water at 25 °C, with SMD18's radii for Br and I and at least 2 Å for each metal. Elements past Kr have def2's scalar-relativistic core potentials, and there is no other relativity, no spin–orbit coupling and no counterpoise correction. The second continuum is C-PCM, with 1.2 times the van der Waals radii (1.32 Å for H, and at least 2.4 Å for metals) and no surface tensions. The values in a vacuum are on the same structures. There most ions with two or more negative charges don't bind their last electrons, which only the basis holds in. CCSD(T) is a composite estimate of its basis limit in a vacuum, with ωB97M-V's solvation energy added: Hartree–Fock in quadruple zeta, MP2's correlation extrapolated from triple and quadruple zeta (both by PySCF), and Psi4's DLPNO-CCSD(T) less its local MP2 in triple zeta, with its normal cut-offs, but for a tight one on pairs and looser ones on triples. The bases are jun-cc-pV(n+d)Z for H, B to F and Al to Cl, cc-pwCVnZ for the d block, and aug-cc-pwCVnZ less its highest diffuse shell for the heavier p block, with core potentials from Cu on. The d block's outer cores and the heavier p block's d shells are correlated, and other cores are frozen. On 14 small reactions of ours, the local approximation was 0.014 eV (0.6% of their mean size) from canonical CCSD(T) on average, and at most 0.04 eV (3%), and bound every complex a little too weakly.", "charges_and_bond_orders": "Charges, Wiberg's bond orders (both in intrinsic atomic orbitals) and frontier levels are ωB97M-V's in SMD. Atoms are numbered by their lines in that point's own structure, and angles are in degrees.", "free_energies": "A free energy adds to each method's energy the zero-point and thermal terms of a rigid rotor and harmonic oscillator, with Grimme's free-rotor entropy for soft modes, at 1 mol/L. Each state is the lowest arrangement that was found for it, with no symmetry number or entropy of conformers, so values are for one bond. Changes of conformer and of hydrogen bonds, the moves of protons away from an intermediate's centre or within the reactants' and products' complexes, and a metal's uptake of water are all taken to be fast.", "barriers_and_rates": "The barrier is the largest rise in free energy along the path, from the separate reactants, their complex, or any intermediate that is reached before that rise's top. B3LYP-D4, with estimated thermal terms, judges which minima off the path are so reached. But where such a minimum seemed deep enough to raise the barrier, and its way in lay within about 30 kJ/mol of that top, ωB97M-V at 25 °C settles it for all methods. Every method's barrier is along the path that is lowest by ωB97M-V, which needn't be its own lowest. Rates are Eyring's, with no tunnelling or recrossing. The continuum is that of pure water at 25 °C at every temperature, which is a rough stand-in for a hot or concentrated bath, and its own entropy is counted in the energy. Bringing molecules together costs a gas's entropy here, so a barrier from the separate reactants probably grows too fast with temperature, by roughly 15 kJ/mol in 100 K, and these rates give no reliable activation energy."}, "known_errors": "These calculations missed their check against measurements, in every method. On 31 measured rates of molecules in water, ωB97M-V's barriers are 13 kJ/mol (17%) off on average, which is over a hundredfold in rate. It orders 49 of 53 clearly different pairs of molecules' rates rightly, but its differences are about as far off as the measured ones are large. Against 19 etch rates of Si, Ge and their compounds, each taken as one site's barrier, it's 27 kJ/mol (30%) off, and orders only 16 of 21 clear pairs rightly, so it doesn't predict selectivities. Its 22 activation energies are 30 kJ/mol (51%) too low on average. No molecule tested an oxidation, fluoride's attack on Si, or any bond of Si or Ge but Si–O, and nothing tested HfO₂, ZrO₂, a low-k film or any III–V compound but AlN. For metals, ωB97M-V's barriers are 15 kJ/mol (29%) too low on average for eight exchanges on dissolved Al and Ga. Against nine etch rates of metals' oxides they are 44 (54%) too low, and order only 8 of 14 clear pairs rightly. In our own tests, three new searches in place of the one, with an earlier and less thorough way of following them up, moved 102 barriers by 4 kJ/mol (6%) on average, 13 of them by over 10, and by at most 26. Converging and vibrating the structures again in a triple-zeta basis on every atom moved 21 smaller cases' barriers by 1.2 kJ/mol (1.4%) on average, and by at most 4. The forces leave out the grid's response. Adding it, on a finer grid, moved 34 structures' free energies by 0.3 kJ/mol on average (0.4% of a typical barrier), and by at most 3.", "separate_reactants": {"about": "The zero of every level is the cluster alone at 1 mol/L, and the etchant together with its waters at 1 mol/L, each in the continuum. The cluster's form has OH(Ga) and OH(Ga)(Ga) in place of the named form's O(Ga)(Ga) and OH₂(Ga), since none was found that is clearly lower by ωB97M-V. Its metal has taken up no more water there, so the other levels include any that it then binds.", "cluster": {"centre": "Ga6", "centre's_charge": 1.52, "centre's_neighbours": [{"atoms": "Ga6–O5", "group": "OH(Ga), which leaves", "length_ang": 1.897, "bond_order": 0.49, "charge": -0.82, "hydrogen_bonds_accepted": 0}, {"atoms": "Ga6–O7", "group": "OH", "length_ang": 1.843, "bond_order": 0.63, "charge": -0.86, "hydrogen_bonds_accepted": 1, "angle_from_the_leaving_atom": 102}, {"atoms": "Ga6–F8", "group": "F", "length_ang": 1.805, "bond_order": 0.6, "charge": -0.63, "hydrogen_bonds_accepted": 0, "angle_from_the_leaving_atom": 109}, {"atoms": "Ga6–F9", "group": "F", "length_ang": 1.805, "bond_order": 0.6, "charge": -0.63, "hydrogen_bonds_accepted": 0, "angle_from_the_leaving_atom": 108}], "highest_filled_eV": -11.166, "lowest_empty_eV": 0.209}, "etchant_with_its_waters": {"molecules": "HF + 3 H₂O", "highest_filled_eV": -11.694}}, "mechanism": "binding first: the metal takes a new group, beside its waters or in place of one, and the bond breaks afterwards", "lowest_path_found": [{"point": "the reactants' complex", "molecules": "Ga₂H₁₃O₈F₂⁺ + F⁻", "free_energy_at_25_C_kJ_per_mol": {"ωB97M-V": -33.1, "PBE0-D3(BJ)": -13.0, "r²SCAN-D4": -42.6, "LC-ωPBE-D3(BJ)": -17.8, "ωB97M-V in C-PCM": -41.4}, "energy_without_thermal_terms_by_ωB97M-V_kJ_per_mol": -119.9, "centre": "Ga6", "centre's_charge": 1.38, "centre's_neighbours": [{"atoms": "Ga6–O5", "group": "OH(Ga), which leaves", "length_ang": 1.984, "bond_order": 0.41, "charge": -0.82, "hydrogen_bonds_accepted": 0}, {"atoms": "Ga6–O7", "group": "OH₂", "length_ang": 2.037, "bond_order": 0.39, "charge": -0.72, "hydrogen_bonds_accepted": 0, "angle_from_the_leaving_atom": 92}, {"atoms": "Ga6–F8", "group": "F", "length_ang": 1.893, "bond_order": 0.46, "charge": -0.62, "hydrogen_bonds_accepted": 1, "angle_from_the_leaving_atom": 89}, {"atoms": "Ga6–F9", "group": "F", "length_ang": 1.853, "bond_order": 0.53, "charge": -0.66, "hydrogen_bonds_accepted": 0, "angle_from_the_leaving_atom": 172}, {"atoms": "Ga6–O11", "group": "OH₂", "length_ang": 2.082, "bond_order": 0.33, "charge": -0.68, "hydrogen_bonds_accepted": 0, "angle_from_the_leaving_atom": 86}, {"atoms": "Ga6–O12", "group": "OH₂", "length_ang": 2.058, "bond_order": 0.36, "charge": -0.72, "hydrogen_bonds_accepted": 0, "angle_from_the_leaving_atom": 85}]}, {"point": "saddle 1", "what": "Between the two ends of its descents, Ga6–F10 forms and H16 moves from F10 to O4.", "unstable_mode_per_cm": "56i", "that_mode_mostly_changes": ["Ga6–F10"], "free_energy_at_25_C_kJ_per_mol": {"ωB97M-V": -9.7, "PBE0-D3(BJ)": 5.6, "r²SCAN-D4": -19.5, "LC-ωPBE-D3(BJ)": 3.5, "ωB97M-V in C-PCM": -19.3}, "energy_without_thermal_terms_by_ωB97M-V_kJ_per_mol": -80.3, "centre": "Ga6", "centre's_charge": 1.39, "centre's_neighbours": [{"atoms": "Ga6–O5", "group": "OH(Ga), which leaves", "length_ang": 1.984, "bond_order": 0.43, "charge": -0.81, "hydrogen_bonds_accepted": 0}, {"atoms": "Ga6–O7", "group": "OH", "length_ang": 1.871, "bond_order": 0.59, "charge": -0.87, "hydrogen_bonds_accepted": 1, "angle_from_the_leaving_atom": 92}, {"atoms": "Ga6–F8", "group": "F", "length_ang": 1.84, "bond_order": 0.54, "charge": -0.66, "hydrogen_bonds_accepted": 0, "angle_from_the_leaving_atom": 97}, {"atoms": "Ga6–F9", "group": "F", "length_ang": 1.861, "bond_order": 0.49, "charge": -0.61, "hydrogen_bonds_accepted": 1, "angle_from_the_leaving_atom": 91}, {"atoms": "Ga6–F10", "group": "FH", "length_ang": 2.747, "bond_order": 0.1, "charge": -0.57, "hydrogen_bonds_accepted": 0, "angle_from_the_leaving_atom": 89}, {"atoms": "Ga6–O12", "group": "OH₂", "length_ang": 2.109, "bond_order": 0.32, "charge": -0.68, "hydrogen_bonds_accepted": 0, "angle_from_the_leaving_atom": 168}], "other_changing_bonds": [{"atoms": "O4–H16", "length_ang": 1.345, "bond_order": 0.3}, {"atoms": "F10–H16", "length_ang": 1.046, "bond_order": 0.51}]}, {"point": "intermediate 1", "what": "an intermediate with the bond whole, and a new group other than water on the metal", "molecules": "Ga₂H₁₁O₇F₃ + H₂O", "free_energy_at_25_C_kJ_per_mol": {"ωB97M-V": -50.6, "PBE0-D3(BJ)": -29.1, "r²SCAN-D4": -58.1, "LC-ωPBE-D3(BJ)": -33.7, "ωB97M-V in C-PCM": -58.6}, "energy_without_thermal_terms_by_ωB97M-V_kJ_per_mol": -133.2, "centre": "Ga6", "centre's_charge": 1.38, "centre's_neighbours": [{"atoms": "Ga6–O5", "group": "OH(Ga), which leaves", "length_ang": 2.001, "bond_order": 0.4, "charge": -0.82, "hydrogen_bonds_accepted": 0}, {"atoms": "Ga6–O1", "group": "OH₂", "length_ang": 2.044, "bond_order": 0.37, "charge": -0.7, "hydrogen_bonds_accepted": 0, "angle_from_the_leaving_atom": 93}, {"atoms": "Ga6–F8", "group": "F", "length_ang": 1.901, "bond_order": 0.45, "charge": -0.63, "hydrogen_bonds_accepted": 1, "angle_from_the_leaving_atom": 87}, {"atoms": "Ga6–F9", "group": "F", "length_ang": 1.918, "bond_order": 0.43, "charge": -0.63, "hydrogen_bonds_accepted": 1, "angle_from_the_leaving_atom": 87}, {"atoms": "Ga6–F10", "group": "F", "length_ang": 1.862, "bond_order": 0.52, "charge": -0.67, "hydrogen_bonds_accepted": 0, "angle_from_the_leaving_atom": 175}, {"atoms": "Ga6–O11", "group": "OH₂", "length_ang": 2.099, "bond_order": 0.32, "charge": -0.68, "hydrogen_bonds_accepted": 0, "angle_from_the_leaving_atom": 86}]}, {"point": "saddle 2", "what": "Between the two ends of its descents, Ga6–O5 breaks.", "unstable_mode_per_cm": "60i", "that_mode_mostly_changes": ["O5–Ga6"], "free_energy_at_25_C_kJ_per_mol": {"ωB97M-V": -5.7, "PBE0-D3(BJ)": -0.7, "r²SCAN-D4": -16.5, "LC-ωPBE-D3(BJ)": 3.0, "ωB97M-V in C-PCM": -15.8}, "energy_without_thermal_terms_by_ωB97M-V_kJ_per_mol": -82.2, "centre": "Ga6", "centre's_charge": 1.44, "centre's_neighbours": [{"atoms": "Ga6–O5", "group": "OH(Ga), which leaves", "length_ang": 3.186, "bond_order": 0.06, "charge": -0.85, "hydrogen_bonds_accepted": 1}, {"atoms": "Ga6–O7", "group": "OH₂", "length_ang": 2.03, "bond_order": 0.38, "charge": -0.7, "hydrogen_bonds_accepted": 0, "angle_from_the_leaving_atom": 83}, {"atoms": "Ga6–F8", "group": "F", "length_ang": 1.825, "bond_order": 0.56, "charge": -0.65, "hydrogen_bonds_accepted": 0, "angle_from_the_leaving_atom": 178}, {"atoms": "Ga6–F9", "group": "F", "length_ang": 1.836, "bond_order": 0.54, "charge": -0.65, "hydrogen_bonds_accepted": 0, "angle_from_the_leaving_atom": 72}, {"atoms": "Ga6–F10", "group": "F", "length_ang": 1.859, "bond_order": 0.48, "charge": -0.6, "hydrogen_bonds_accepted": 1, "angle_from_the_leaving_atom": 77}, {"atoms": "Ga6–O11", "group": "OH₂", "length_ang": 2.01, "bond_order": 0.4, "charge": -0.7, "hydrogen_bonds_accepted": 0, "angle_from_the_leaving_atom": 83}]}, {"point": "the products' complex", "molecules": "GaH₆O₃F₃ + GaH₇O₅", "free_energy_at_25_C_kJ_per_mol": {"ωB97M-V": -30.6, "PBE0-D3(BJ)": -9.9, "r²SCAN-D4": -37.8, "LC-ωPBE-D3(BJ)": -15.5, "ωB97M-V in C-PCM": -39.8}, "energy_without_thermal_terms_by_ωB97M-V_kJ_per_mol": -104.6, "centre": "Ga6", "centre's_charge": 1.39, "centre's_neighbours": [{"atoms": "Ga6–O5", "group": "OH₂(Ga), which leaves", "length_ang": 3.927, "bond_order": 0, "charge": -0.7, "hydrogen_bonds_accepted": 0}, {"atoms": "Ga6–F8", "group": "F", "length_ang": 1.869, "bond_order": 0.49, "charge": -0.68, "hydrogen_bonds_accepted": 0}, {"atoms": "Ga6–F9", "group": "F", "length_ang": 1.906, "bond_order": 0.43, "charge": -0.62, "hydrogen_bonds_accepted": 1}, {"atoms": "Ga6–F10", "group": "F", "length_ang": 1.871, "bond_order": 0.51, "charge": -0.68, "hydrogen_bonds_accepted": 0}, {"atoms": "Ga6–O11", "group": "OH₂", "length_ang": 2.018, "bond_order": 0.39, "charge": -0.71, "hydrogen_bonds_accepted": 0}, {"atoms": "Ga6–O12", "group": "OH₂", "length_ang": 2.111, "bond_order": 0.31, "charge": -0.68, "hydrogen_bonds_accepted": 0}, {"atoms": "Ga6–O13", "group": "OH₂", "length_ang": 2.031, "bond_order": 0.37, "charge": -0.71, "hydrogen_bonds_accepted": 0}]}], "barrier": {"at_25_C_kJ_per_mol": {"ωB97M-V": 44.9, "PBE0-D3(BJ)": 28.4, "r²SCAN-D4": 41.6, "LC-ωPBE-D3(BJ)": 36.7, "ωB97M-V in C-PCM": 42.8}, "range_over_the_methods_kJ_per_mol": 16.5, "that_range_as_percent_of_ωB97M-V's_barrier": 37, "by_ωB97M-V_it_runs": "from intermediate 1 to saddle 2", "its_parts_by_ωB97M-V_kJ_per_mol": {"energy_in_a_vacuum": 31.8, "the_continuum": 19.2, "zero_point_energy": -5.2, "thermal_enthalpy": -1.4, "minus_T_times_entropy": 0.5}, "the_same_rise_by_the_structures'_B3LYP-D4_kJ_per_mol": 27.4}, "rates": [{"celsius": 25, "barrier_by_ωB97M-V_kJ_per_mol": 44.9, "log10_of_the_rate_per_second_with_1_mol_per_L_of_etchant": {"ωB97M-V": 4.9, "PBE0-D3(BJ)": 7.8, "r²SCAN-D4": 5.5, "LC-ωPBE-D3(BJ)": 6.4, "ωB97M-V in C-PCM": 5.3}}, {"celsius": 80, "barrier_by_ωB97M-V_kJ_per_mol": 45.4, "log10_of_the_rate_per_second_with_1_mol_per_L_of_etchant": {"ωB97M-V": 6.2, "PBE0-D3(BJ)": 8.6, "r²SCAN-D4": 6.6, "LC-ωPBE-D3(BJ)": 7.4, "ωB97M-V in C-PCM": 6.5}}], "net_reaction": {"about": "That bond's reaction with the neutral reagent, between separate molecules in the continuum with no explicit water, each at 1 mol/L but for water, which is pure. The form of [OH][Ga]([OH])(<-[OH2])[O][Ga](<-[OH2])([F])[F] that is used has OH(Ga) and OH(Ga)(Ga) in place of the named form's O(Ga)(Ga) and OH₂(Ga), since none was found that is clearly lower by ωB97M-V. Against eight measured equilibria, ωB97M-V's net reactions are 28 kJ/mol (109%) too favourable for the four in which HF replaces a borate's OH, and 6 (47%) off on average for the rest. Against the NBS tables (Wagman et al., J. Phys. Chem. Ref. Data 11, Suppl. 2, 1982), ωB97M-V in SMD hydrates a lone HF 14 kJ/mol (43%) too weakly, and a water 4 kJ/mol (16%) too strongly, which by itself makes the side with HF too high.", "smiles": "F + [OH][Ga]([OH])(<-[OH2])[O][Ga](<-[OH2])([F])[F] >> [OH2]->[Ga]([F])([F])[F] + [OH][Ga]([OH])([OH])<-[OH2]", "free_energy_at_25_C_kJ_per_mol": {"ωB97M-V": 4.2, "PBE0-D3(BJ)": 10.3, "r²SCAN-D4": 7.3, "LC-ωPBE-D3(BJ)": 6.9, "CCSD(T)": 3.8, "ωB97M-V in C-PCM": 16.1}, "energy_without_thermal_terms_by_ωB97M-V_kJ_per_mol": 20.6}, "other_saddles_or_held_points": {"about": "These are the structures' own B3LYP-D4 energies, with no thermal terms, above the reactants' complex. None is on the paths above.", "list": [{"between": ["the products' complex", "an intermediate with the bond whole, and a new group other than water on the metal"], "is_a_saddle": true, "energy_kJ_per_mol": 28.2, "changing_bonds_ang": ["O–Ga 2.84"]}, {"between": ["intermediate 1", "an intermediate with the bond whole, and a new group other than water on the metal"], "is_a_saddle": true, "energy_kJ_per_mol": 35.0, "changing_bonds_ang": ["O–Ga 2.16", "O–H 1.27", "O–H 1.16"]}]}, "starts_in_the_search": 10993, "series": ["MF₂(H₂O)–OM(OH)₂(H₂O), in which what changes is the element M", "GaF₂(H₂O)–OGa(OH)₂(H₂O) with each etchant"], "structures_ang": {"the separate cluster": ["O -1.536 -0.077 2.347", "Ga -1.036 0.659 0.760", "O -2.052 2.015 0.098", "O 0.822 1.184 0.981", "O -0.720 -0.676 -0.586", "Ga 0.886 -1.374 -1.318", "O 2.174 -0.448 -0.379", "F 0.896 -1.105 -3.102", "F 0.901 -3.151 -1.006", "H -2.483 0.042 2.518", "H -1.787 2.253 -0.804", "H 1.123 1.250 1.904", "H 1.484 0.568 0.464", "H 2.864 -0.064 -0.943", "H -1.536 -1.076 -0.933"], "the reactants' complex": ["O -1.543 -2.836 -1.435", "Ga -0.383 -1.691 -0.595", "O 0.494 -1.201 -2.464", "O 1.329 -2.080 0.042", "O -0.768 0.184 -0.442", "Ga 0.607 1.553 -0.028", "O 1.644 0.264 1.161", "F 1.577 0.996 -1.555", "F 1.693 3.003 0.363", "F -0.278 -0.137 2.873", "O -0.563 2.862 -1.148", "O -0.583 1.996 1.592", "O -1.185 -1.904 1.303", "H -2.194 -3.196 -0.816", "H -0.160 -1.024 -3.161", "H 1.944 -2.268 -0.682", "H 1.703 -0.644 0.721", "H 1.071 0.081 1.957", "H -0.261 2.762 2.095", "H -0.830 -1.223 1.971", "H -0.071 3.621 -1.506", "H -1.014 2.451 -1.905", "H -0.565 1.198 2.222", "H 0.965 -0.340 -2.301", "H -1.041 -2.781 1.694", "H -1.589 0.352 0.045"], "saddle 1": ["O -1.616 2.324 -2.318", "Ga -0.606 1.346 -1.136", "O 0.394 0.286 -2.588", "O 1.053 1.860 -0.385", "O -1.127 -0.365 -0.441", "Ga 0.022 -1.838 0.227", "O 1.075 -1.813 -1.319", "F -1.197 -3.197 -0.003", "F -0.307 -1.334 1.988", "F 1.989 -0.003 0.784", "O -1.583 2.309 0.418", "O 1.468 -3.078 1.133", "O -0.931 1.158 2.680", "H -1.436 2.055 -3.230", "H 0.758 -0.574 -2.157", "H 1.603 0.832 0.287", "H 0.968 2.605 0.229", "H 2.022 -1.829 -1.115", "H 1.208 -3.404 2.011", "H -0.661 0.238 2.441", "H -2.550 2.341 0.340", "H -1.370 1.894 1.314", "H 1.155 0.766 -2.952", "H 1.717 -3.862 0.616", "H -0.136 1.567 3.057", "H -1.913 -0.284 0.121"], "intermediate 1": ["O -0.297 0.794 1.982", "Ga -0.004 1.048 -1.392", "O -0.027 1.301 -3.212", "O 2.064 0.897 -1.478", "O -0.131 -0.677 -0.564", "Ga -0.742 -1.079 1.298", "O 2.946 -0.058 0.798", "F 1.033 -1.657 1.656", "F -2.482 -0.477 0.764", "F -1.355 -1.615 2.973", "O -1.200 -3.002 0.589", "O 0.096 2.345 -0.048", "O -2.095 1.065 -1.235", "H -0.132 1.481 1.245", "H -0.936 1.328 -3.543", "H 2.456 0.506 -0.633", "H 2.393 0.359 -2.215", "H 2.259 -0.686 1.140", "H 3.767 -0.569 0.750", "H -2.370 0.506 -0.450", "H -1.838 -3.464 1.159", "H -1.587 -3.009 -0.302", "H -1.003 1.156 2.542", "H 0.976 2.750 -0.003", "H -2.463 1.952 -1.089", "H 0.671 -1.195 -0.735"], "saddle 2": ["O -2.586 1.135 -0.335", "Ga -0.958 1.210 -1.223", "O -0.793 2.267 -2.705", "O 0.266 2.045 0.040", "O -0.303 -0.519 -1.225", "Ga -0.647 -1.376 1.824", "O 1.281 -1.975 1.618", "F -0.845 -1.942 3.547", "F -1.191 -2.780 0.774", "F 0.049 0.343 1.957", "O -2.450 -0.514 1.611", "O 2.744 1.758 -0.695", "O 2.194 -0.924 -0.602", "H -2.975 2.002 -0.146", "H -1.384 1.989 -3.421", "H 0.239 1.487 0.866", "H 1.233 2.022 -0.272", "H 1.723 -1.606 0.787", "H 2.916 2.040 -1.607", "H 1.261 -0.811 -0.966", "H -2.535 0.179 0.853", "H -3.147 -1.172 1.453", "H 1.359 -2.942 1.554", "H 2.708 0.770 -0.727", "H 2.647 -1.543 -1.194", "H -0.808 -1.143 -1.765"], "the products' complex": ["O -1.621 -1.656 3.164", "Ga -0.577 -1.106 1.745", "O 0.820 0.116 1.970", "O -0.750 -1.810 0.020", "O -1.845 0.424 1.175", "Ga 0.500 1.533 -1.773", "O 0.766 -2.703 2.340", "F 2.159 1.515 -2.634", "F -1.283 1.282 -1.150", "F 0.292 3.390 -1.877", "O 1.295 1.739 0.070", "O -0.353 1.257 -3.684", "O 0.686 -0.485 -1.645", "H -2.459 -1.172 3.183", "H 0.192 1.630 -4.397", "H -0.464 -2.734 -0.021", "H -1.627 0.792 0.265", "H 0.311 -3.542 2.526", "H 1.637 -0.295 2.288", "H 0.115 -1.010 -0.974", "H 1.132 2.624 0.432", "H 1.091 1.064 0.824", "H -1.233 1.658 -3.786", "H 1.450 -2.918 1.684", "H 1.604 -0.774 -1.530", "H -1.840 1.180 1.784"]}, "run_times": ["search by a learned potential (OrbMol-v2) plus a model of solvation (26 atoms): 836 s on 32 vCPUs (AMD EPYC).", "convergence of saddles, with the descents to their ends, by B3LYP-D4 in C-PCM water, in PySCF, 6 runs (26 atoms): 436 to 1,182 s each on 16 vCPUs (AMD EPYC, Intel Xeon).", "relaxation of the lowest candidates by B3LYP-D4 in C-PCM water, in PySCF, 7 runs (26 atoms): 141 to 497 s each on 16 vCPUs (AMD EPYC).", "search by a learned potential (OrbMol-v2) plus a model of solvation, 7 runs (11 to 26 atoms): 48 to 1,947 s each on 16 vCPUs (AMD EPYC, Intel Xeon).", "vibrations by B3LYP-D4 in C-PCM water, in PySCF, 8 runs (26 atoms): 579 to 794 s each on 32 vCPUs (AMD EPYC).", "def2-TZVPD single points in PySCF, in four functionals in SMD water, and in ωB97M-V also in C-PCM and a vacuum, 12 runs (26 atoms): 494 to 952 s each on 8 vCPUs (AMD EPYC, Intel Xeon).", "relaxation of the lowest candidates by B3LYP-D4 in C-PCM water, in PySCF, 2 runs (15 atoms): 242 to 435 s each on 8 vCPUs (AMD EPYC).", "vibrations by B3LYP-D4 in C-PCM water, in PySCF, 2 runs (15 atoms): 246 to 331 s each on 16 vCPUs (AMD EPYC).", "def2-TZVPD single points in PySCF, in four functionals in SMD water, and in ωB97M-V also in C-PCM and a vacuum, 7 runs (2 to 15 atoms): 11 to 413 s each on 4 vCPUs (AMD EPYC, Intel Xeon).", "relaxation of the lowest candidates by B3LYP-D4 in C-PCM water, in PySCF, 8 runs (2 to 11 atoms): 12 to 134 s each on 4 vCPUs (AMD EPYC, Intel Xeon).", "vibrations by B3LYP-D4 in C-PCM water, in PySCF, 5 runs (2 to 11 atoms): 7 to 166 s each on 4 vCPUs (AMD EPYC, Intel Xeon).", "search by a learned potential (OrbMol-v2) plus a model of solvation, 3 runs (2 to 10 atoms): 11 to 220 s each on 4 vCPUs (AMD EPYC)."]}